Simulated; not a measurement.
{"formula": "Sc4MnAg3", "space_group": "P4/mmm", "property": "plasma frequency and Fermi velocity", "method": {"name": "r²SCAN", "program": "The DFT code and BoltzTraP2 26.3.1", "known_error": "In our tests on 28 metals, its plasma frequencies missed the measured ones by 13% in the median and were mostly too high, most of all in the magnets Fe and FeSn, at 1.7 and 2.6 times the measured."}, "notes": ["BoltzTraP2 interpolated the bands from 1200 irreducible k-points. The sums over the Fermi surface are at 300 K, without spin–orbit coupling. The plasma frequency is Drude's, unscreened. All electrons are taken to have one mean free path λ, which isn't calculated. Correlations that make electrons heavier are left out.", "These are the figures of the magnetic order that is given, and can change much with that order.", "The remaining notes are on the crystal's structure and ground state.", "r²SCAN can give a metal moments that are too large, or that the real one lacks, and can choose the wrong order."], "structure": {"cell": {"a": 3.415, "c": 13.585}, "sites": [["Sc", "2g", 0, 0, 0.1209], ["Sc", "2g", 0, 0, 0.3744], ["Mn", "1c", 0.5, 0.5, 0], ["Ag", "1d", 0.5, 0.5, 0.5], ["Ag", "2h", 0.5, 0.5, 0.2468]], "relaxed_in": "r²SCAN", "starting_structure": "a calculated one from the Alexandria database"}, "values": {"plasma_frequency_eV": 3.8, "rms_fermi_velocity_1e5_m_per_s": 3.62, "resistivity_times_mean_free_path_1e-16_ohm_m2": 13.6, "lowest_plasma_frequency_eV": 1.79, "highest_plasma_frequency_eV": 4.48, "resistivity_times_mean_free_path_along_best_axis_1e-16_ohm_m2": 10.0, "resistivity_times_mean_free_path_along_worst_axis_1e-16_ohm_m2": 48.8}, "ground_state": {"method": "r²SCAN", "program": "dft", "energy_above_hull_meV_per_atom": 21, "magnetic_order": "antiferromagnetic"}, "notes_on_the_results": {"notes": ["The plasma frequency is 4.48 eV in the ab plane and 1.79 along c, with a root mean square of 3.80. On their own k-mesh, these sums have 0.84 states per eV and atom at the Fermi level.", "The resistivity times λ is 10.0 × 10⁻¹⁶ Ω m² in the ab plane and 48.8 along c, with a harmonic mean of 13.6."]}, "run_times": {"this_property": ["r²SCAN single point with band energies, 13 runs (16 atoms, 288 k-points, spin-polarised): from 32 s (bands at 42 k-points) to 1.9 min (bands at 320 k-points) on 16 vCPUs (AMD EPYC), summing to 14 min.", "BoltzTraP2, band interpolation and Boltzmann transport, 5 runs (16 atoms, 32 bands): from 6 s (42 irreducible k-points) to 26 s (1,200 irreducible k-points) on 4 vCPUs (AMD EPYC), summing to 59 s.", "Together these used 3.7 vCPU-hours."]}}